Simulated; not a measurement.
{"formula": "TiS2", "space_group": "R-3m", "property": "point defect", "of": {"defect": "O on S's site"}, "method": {"name": "DD-RSH-CAM supercell at one k-point, with the atoms held where r²SCAN+rVV10 left them after a search in PBEsol, and corrected for its size", "program": "VASP 6.6.1, with our DFT code for the band gap and the permittivities, and pydefect 0.10.1 for the correction", "known_error": "This sort of defect wasn't checked systematically, but donors' levels deeper than 0.1 eV were 0.4 eV from measured ones on average, and anion vacancies' 0.2 eV."}, "notes": ["Charges from +2 to −2 were calculated, in a supercell of 48 atoms whose images lie 10.1 Å apart. There, at one mean-value k-point, away from Γ, VASP relaxed 14 defect structures with PBEsol, and then, with r²SCAN+rVV10, the best at each charge that the defect held. A relaxation stops, often at its first step in the second functional, once it is predicted to gain under 4 meV more in the first or 8 meV in the second, and that gain is counted. One that runs out of steps may have up to 50 meV left. The size correction (after Kumagai and Oba) uses a static permittivity of 6 to 130 by axis.", "VASP then ran DD-RSH-CAM on one of the defect's structures and on the perfect cell, with the atoms held. Those are the states that were stable in r²SCAN or might become so, and the hybrid hasn't tested any other charge. The valence-band top is the perfect cell's highest level, moved by r²SCAN's step from its k-point to the true top, and the gap of 0.7 eV is DD-RSH-CAM's by our DFT code. DD-RSH-CAM's share of exact exchange falls from 100% at short range to 7% at long range, which is the inverse of the crystal's electronic permittivity, and is half way between at 0.4 Å. Where a band edge is made of d levels whose shell isn't full, DD-RSH-CAM's gap can be far too wide: by 1 to 3 eV in the monoxides from MnO to NiO (Liu et al., 2020, J. Phys.: Condens. Matter 32, 015502). In our tests it is 0.7 eV too wide in TiO₂, whose shell is empty, and in LiCoO₂, whose cobalt has no moment, it is 6.5 eV where HSE06 gives 4.2.", "An electron that might trap itself beside it wasn't sought. Only the nearest neighbours are listed, so longer bonds may be left out."], "caution": "The crystal's structure or ground state is in some doubt; see the notes after the results.", "structure": {"cell": {"a": 3.41, "c": 18.91}, "sites": [["Ti", "3a", 0, 0, 0], ["S", "6c", 0, 0, 0.4076]], "relaxed_in": "r²SCAN+rVV10", "starting_structure": "a calculated one from the Materials Project"}, "values": {"host_band_gap_eV": 0.74, "stable_charges": [0], "transition_levels": []}, "ground_state": {"method": "r²SCAN+rVV10", "program": "our DFT code", "energy_above_hull_meV_per_atom": 27, "magnetic_order": "none"}, "notes_on_the_results": {"notes": ["The defect is neutral at every Fermi level, with no level found in the gap. No positive state was found to be stable in the gap. No negative state was found to be stable in the gap.", "Counting from the valence-band top, the study from r²SCAN+rVV10's energies, in HSE06's gap of 0.7 eV, has no level in the gap.", "At a charge of 0, it has 3 Ti at 1.98 Å, where S had 3 Ti at 2.42 Å, and lies 0.7 Å off the site.", "The remaining notes are on the crystal's structure and ground state.", "The crystal's relaxation moved far from the starting structure.", "The crystal lies 27 meV per atom above another structure of this formula, one from the Materials Project in space group P-3m1.", "In r²SCAN+rVV10, a gap as narrow as this crystal's is often half the real one, or less."]}, "run_times": {"this_property": ["Our DFT code, r²SCAN DFPT permittivity and Born charges with their ground state (3 atoms, 722 k-points, 3,136-point k-mesh for the density and further k-points of its own for the field's response): 64 s on 4 vCPUs (AMD EPYC).", "Our DFT code, RPA@r²SCAN dielectric matrix at one q-point with its ground state (3 atoms, 16 k-points, 570 empty bands, 150 eV screening cutoff): 4 s on 4 vCPUs (AMD EPYC).", "Our DFT code, DD-RSH-CAM single point, 2 runs (3 atoms, 256 k-points): 14 to 18 s each on 16 vCPUs (AMD EPYC).", "Our DFT code, DD-RSH-CAM's screened stand-in single point with band energies (3 atoms, 256 k-points, bands at 1 k-point): 16 s on 16 vCPUs (AMD EPYC).", "Our DFT code, r²SCAN single point, 2 runs (3 atoms): 5 s (196 k-points) and 6 s (722 k-points) on 4 vCPUs (AMD EPYC).", "Our DFT code, r²SCAN single point with band energies, 3 runs (3 atoms, 432 k-points): from 5 s (bands at 8 k-points) to 7 s (bands at 214 k-points) on 4 vCPUs (AMD EPYC), summing to 17 s.", "Our DFT code, HSE06 single point with band energies (3 atoms, 256 k-points, bands at 1 k-point): 15 s on 16 vCPUs (AMD EPYC).", "Our DFT code, HSE06 single point (3 atoms, 256 k-points): 9 s on 16 vCPUs (AMD EPYC).", "Our DFT code, r²SCAN DFPT Γ-point phonons, permittivity and Born charges with their ground state (3 atoms, 722 k-points, 3,136-point k-mesh for the density and further k-points of its own for the field's response): 26 s on 16 vCPUs (AMD EPYC).", "pydefect, finite-size charge corrections, 14 runs: 3 to 4 s each on 4 vCPUs (AMD EPYC), summing to 50 s.", "Its runs, timed or not, include those on the perfect crystal, and the semilocal search for the defect's structures."]}}